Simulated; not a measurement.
{"formula": "Ra2CeIrO6", "space_group": "Fm-3m", "property": "Mössbauer parameters", "of": {"nucleus": "193Ir"}, "method": {"name": "r²SCAN", "program": "dft", "known_error": "In our tests its isomer shifts missed 7 measured ones by 0.12 mm/s on average, of a range of 2.5, but none was in an alloy."}, "notes": ["The parameters are for atoms at rest. They are calculated with harder PAW data than usual. Velocities are for the γ ray of 73 keV.", "The hyperfine field rests on the calculated magnetic order, leaves out its orbital and dipolar parts, which can be as large, and isn't given as a value. It has hardly been tested at this nucleus, and may be several times off.", "The isomer shift is against Ir metal, from the density at the nucleus by a straight line that is fitted to the measured shifts of 7 sites. So few sites make the known error itself unsure, and five of them are complex ions, which we calculated in salts of our own choice.", "The values leave out spin–orbit coupling.", "The remaining notes are on the crystal's structure and ground state.", "Nearly all the compounds of Ra from which the hull is built are copies of like elements' compounds, so a missing competing phase is likelier than usual.", "r²SCAN leaves the 4f electron of trivalent Ce at the Fermi level, which can make an insulator a metal. A partly filled 4f shell has several states in r²SCAN, and a calculation can end in one that is up to 0.1 eV per atom above the lowest.", "Without a U, r²SCAN can turn an insulating oxide or halide with moments into a metal.", "The magnetic orders were compared without spin–orbit coupling, which is strong on Ir, and can change which is lowest.", "r²SCAN can give a metal moments that are too large, or that the real one lacks, and can choose the wrong order."], "caution": "The crystal's structure or ground state is in some doubt; see the notes after the results.", "structure": {"cell": {"a": 8.514}, "sites": [["Ra", "8c", 0.25, 0.25, 0.25], ["Ce", "4a", 0, 0, 0], ["Ir", "4b", 0.5, 0.5, 0.5], ["O", "24e", 0.2635, 0, 0]], "relaxed_in": "r²SCAN", "starting_structure": "a guess, made by putting other elements into another crystal's structure, with its cell estimated from like compounds, by learned potentials and a fit to DFT's volumes"}, "values": {"sites": {"Ir": {"isomer_shift_mm_per_s": -0.94, "quadrupole_splitting_mm_per_s": 0, "contact_hyperfine_field_T": null}}}, "ground_state": {"method": "r²SCAN", "program": "dft", "energy_above_hull_meV_per_atom": 0, "magnetic_order": "ferromagnetic"}, "notes_on_the_results": {"notes": ["At Ir the calculation gives a contact hyperfine field of −30.9 T, counted as positive along the crystal's net spin moment.", "By Löwdin's projections, Ir's d orbitals hold 6.99 electrons. These counts move charge from anions to cations, so they compare only between sites with like neighbours, and to about 0.03 electron.", "The remaining notes are on the crystal's structure and ground state.", "The Ir ions lie on a symmetry axis and, by a rough count from the net moment, may have their d level partly filled. Uniform strains that split it led to no clearly lower state, but no run started from a Jahn–Teller distortion that alternates from ion to ion. So r²SCAN could have missed a gap that needs such a distortion, or an order of the orbitals or charges.", "Spin–orbit coupling takes the ground state's largest spin moment from 0.48 to 0.23 μB."]}, "run_times": {"this_property": ["r²SCAN single point with electric field gradients, 2 runs (10 atoms, spin-polarised, 800 eV cutoff): 51 s (11×11×11 k-mesh) and 90 s (14×14×14 k-mesh) on 16 vCPUs (Intel Xeon).", "r²SCAN single point (10 atoms, 8×8×8 k-mesh, spin-polarised): 80 s on 4 vCPUs (Intel Xeon).", "Together these used 43 vCPU-minutes."]}}